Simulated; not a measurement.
{"formula": "K2Ce2MnSe6", "space_group": "C2/m", "property": "refractive index and optical absorption", "method": {"name": "r²SCAN+rVV10 by independent particles, moved to HSE06's gap, without excitons, local fields, phonons or spin–orbit coupling", "program": "dft", "known_error": "We have no test on magnets, and in our tests on 54 other crystals with direct gaps over 1.2 eV, it missed the refractive index measured below the gap by 3% on average."}, "notes": ["HSE06 can hold up moments and open a false gap in a compound that is really a metal, as many with one d electron or a mixed valence are.", "The onsets share the error of HSE06's gap. In our tests on eight chalcogenides of divalent manganese, HSE06 missed the measured gap by 0.3 eV on average, and was about 1 eV too narrow in the one oxide.", "Coordinates of k are in the reciprocal axes of the conventional cell.", "The remaining notes are on the crystal's structure and ground state.", "r²SCAN leaves the 4f electron of trivalent Ce at the Fermi level, which can make an insulator a metal. A partly filled 4f shell has several states in r²SCAN, and a calculation can end in one that is up to 0.1 eV per atom above the lowest.", "Without a U, the gap in r²SCAN+rVV10 of a compound with moments on an open d shell can be several times too narrow.", "r²SCAN+rVV10 can choose the wrong magnetic order, or give one to a crystal that really has none."], "caution": "Some of these results are doubtful; see the notes after them.", "values": {"refractive_index_at_long_wavelengths": 2.59, "electronic_permittivity": 6.71, "refractive_index_at_589_nm": 2.31, "refractive_index_at_589_nm_by_polarisation": {"along b": 2.02, "at 29° from c": 2.38, "at 12° from a": 2.54}, "birefringence_at_long_wavelengths": 0.528, "birefringence_at_589_nm": 0.519, "abbe_number": null, "onset_of_direct_absorption_at_1_per_μm_eV": 1.44, "onset_above_band_gap_eV": 0.03, "onset_of_direct_absorption_at_10_per_μm_eV": 1.53, "direct_absorption_at_589_nm_per_μm": 7.4, "efficiency_of_an_ideal_solar_cell_0.5_μm_thick_by_direct_absorption_percent": 31.7}, "structure": {"cell": {"a": 7.118, "b": 12.281, "c": 8.024, "beta": 107.18}, "sites": [["K", "4g", 0, 0.1672, 0], ["Ce", "4h", 0, 0.3335, 0.5], ["Mn", "2c", 0, 0, 0.5], ["Se", "4i", 0.2531, 0, 0.3019], ["Se", "8j", 0.2302, 0.1623, 0.7012]], "relaxed_in": "r²SCAN+rVV10", "starting_structure": "a calculated one from the Alexandria database"}, "ground_state": {"method": "r²SCAN+rVV10", "program": "dft", "energy_above_hull_meV_per_atom": 82, "magnetic_order": "ferromagnetic", "kind_of_order_is_decided_in_this_method": false}, "notes_on_the_results": {"notes": ["Every transition is moved up by 0.85 eV, which makes the least direct gap 1.42 eV, as in HSE06. That is also its band gap, to within 0.02 eV.", "The transition across r²SCAN+rVV10's least direct gap, at a point near k = (0.28, 0.22, 0.28), is forbidden or nearly so: its Kane energy 2|p|²/m is under 0.01 eV. No transition at that point up to 3.0 eV higher has a mean Kane energy of 1 eV.", "Some polarisation reaches 1 per μm at 1.42 eV, and at 1.57 eV all of them do, a spread of 0.15 eV. The first polarisation lies along a and the last perpendicular to the ab plane, 89° apart.", "Up to 8 eV, the mean ε₂, smoothed by 0.1 eV, has 5 peaks, of which the lowest in energy and the most prominent are 5.7 at 1.7 eV, 5.3 at 3.0 eV, 5.5 at 4.4 eV and 6.5 at 7.3 eV.", "Light of 589 nm lies above the direct gap, so the index there is the real part of a complex one, which we haven't tested and which can change fast with the wavelength. The mean index rises by 0.6864 from 656 to 486 nm, for an Abbe number of 1.9, which doesn't count, since the crystal absorbs at or near those wavelengths.", "Sunlight (AM1.5G) offers 32.5 mA/cm² above the band gap of 1.41 eV, of which a film 500 nm thick on a mirror, with no reflection at its front, absorbs 31.0. With only the radiative loss of a perfect absorber with that gap, a film's efficiency would be 31.7%. That is as uncertain as the absorption near the edge.", "The shift exceeds the gap that it corrects, so the strength of the absorption near the edge is uncertain. Where that absorption is strong, the index is uncertain too, even at long wavelengths. In a magnet one shift for all transitions is crude, and those within an ion's own shell, which colour many such crystals, are missing. r²SCAN+rVV10 misplaces the f levels of Ce, so the transitions from or to them are unreliable.", "The remaining notes are on the crystal's structure and ground state.", "The magnetic order is undecided, since the lowest states are too close to rank with confidence.", "Its Ce comes out tetravalent, with no moment, which is doubtful in a compound without N, O, F or Cl: in our tests Ce was trivalent in all 30 such compounds that had a gap and a measured structure, though most of their formulas ask for that. So the real crystal, if it exists, may have moments on Ce, and then a narrower gap or none, whatever the method's usual error."]}, "run_times": {"this_property": ["HSE06 single point with band energies (11 atoms, 3×3×3 k-mesh, bands at 7 k-points, spin-polarised): 5.7 min on 16 vCPUs (AMD EPYC).", "r²SCAN+rVV10 single point with independent-particle optics, 2 runs (11 atoms, 108 k-points, spin-polarised): 1.9 min (1 k-point for the optics, 47 empty bands) and 9.0 min (88 empty bands, k·p interpolation between the k-points) on 16 vCPUs.", "Together these used 4.4 vCPU-hours."]}}